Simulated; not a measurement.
{"formula": "Fe4NiPt4", "space_group": "I4/mmm", "property": "electric field gradients and quadrupole couplings", "method": {"name": "r²SCAN", "program": "our DFT code", "known_error": "These runs use our DFT code's usual PAW data, as the ground state did."}, "notes": ["The gradients are for atoms at rest. Vzz is the tensor's principal value of largest size. A coupling is the size of eQVzz/h, for the isotope's tabulated quadrupole moment Q (Stone, IAEA, INDC(NDS)-0833, 2021).", "Spin–orbit coupling is left out, which can move the gradients at and beside Pt. In our tests it moved some heavy elements' by next to nothing, and Bi's in Bi₂Se₃ by over half.", "We haven't compared a gradient at Pt with measurement, so the known error doesn't cover it.", "The gradients are those of the magnetic state, whose order, uneven filling of the orbitals or slight distortion can give a site a gradient or an asymmetry that the structure's symmetry forbids. Where it makes a site's atoms differ, the largest is given. An NQR line leaves out the hyperfine field of that order, which would split it.", "The remaining notes are on the crystal's structure and ground state.", "r²SCAN puts the magnetic metals Cr, Fe and Co too low in energy beside many of their compounds, so one that has been made can seem unstable, most of all where that element is among its competing phases.", "r²SCAN can give a metal moments that are too large, or that the real one lacks, and can choose the wrong order."], "caution": "Some of these results are doubtful; see the notes after them.", "structure": {"cell": {"a": 8.205, "c": 3.642}, "sites": [["Fe", "8i", 0.3325, 0, 0], ["Ni", "2a", 0, 0, 0], ["Pt", "8h", 0.3359, 0.3359, 0]], "relaxed_in": "r²SCAN", "starting_structure": "a calculated one from the Alexandria database"}, "values": {"sites": {"Fe": {"Vzz_1e21_V_per_m2": -1.48, "asymmetry": 0.77}, "Ni": {"Vzz_1e21_V_per_m2": 1.58, "asymmetry": 0.0, "isotope": "61Ni", "quadrupole_coupling_size_MHz": 6.17, "highest_NQR_line_MHz": 3.09}, "Pt": {"Vzz_1e21_V_per_m2": -5.1, "asymmetry": 0.72, "Vzz_axis": "at right angles to c"}}}, "ground_state": {"method": "r²SCAN", "program": "our DFT code", "energy_above_hull_meV_per_atom": 88, "magnetic_order": "ferromagnetic"}, "notes_on_the_results": {"notes": ["By Löwdin's projections in our DFT code, Pt's d orbitals hold 9.06 electrons, and dxy + dx²−y² − (dxz + dyz)/2 − dz² is +0.04, with z along the axis of Vzz. These counts move charge from anions to cations, so they compare only between sites with like neighbours, and to about 0.03 electron. A positive imbalance makes Vzz more positive, but uneven p orbitals, which aren't counted, often outweigh it.", "The gradient at Pt is what is left of large parts that cancel.", "The gradient at Ni is less sure than the known error says. In our repeats of gradients over 0.3 × 10²¹ V/m² that passed our other checks, our DFT code's and VASP's sizes differed by over a quarter at 17 of 48 sites of Ni, against 4% of the sites of most other elements.", "At Fe and Ni, a coarser mesh of k-points may change the gradient by up to a quarter, or by 0.04 × 10²¹ V/m² where it is small."]}, "run_times": {"this_property": ["Our DFT code, r²SCAN single point with electric field gradients (9 atoms, 3,993 k-points, spin-polarised): 73 s on 16 vCPUs (Intel Xeon).", "Our DFT code, r²SCAN single point with electric field gradients on a coarser k-mesh as a check (9 atoms, 1,536 k-points, spin-polarised): 2.0 min on 4 vCPUs (Intel Xeon).", "Our DFT code, r²SCAN single point (9 atoms, 1,029 k-points, spin-polarised): 66 s on 16 vCPUs (Intel Xeon).", "Together these used 45 vCPU-minutes."]}}